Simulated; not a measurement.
{"formula": "Cs4BrCl3", "space_group": "Pm-3m", "property": "band gap under pressure", "method": {"name": "r²SCAN+rVV10, from cells of slightly less and more volume with the shape and atoms relaxed, at 0 K", "program": "dft", "known_error": "In our tests of r²SCAN on nine mostly stiff crystals without moments, the gap's dE/d ln V was on average 1.0 eV from the measured one and its dE/dP 7 meV per GPa, though a soft crystal's error per GPa can be many times that."}, "notes": ["The remaining notes are on the crystal's structure and ground state.", "The gap of a halide in r²SCAN+rVV10 is typically 25 to 35% too narrow, by our tests."], "structure": {"cell": {"a": 7.008}, "sites": [["Cs", "1a", 0, 0, 0], ["Cs", "3c", 0, 0.5, 0.5], ["Br", "1b", 0.5, 0.5, 0.5], ["Cl", "3d", 0.5, 0, 0]], "relaxed_in": "r²SCAN+rVV10", "starting_structure": "a calculated one from the Open Quantum Materials Database"}, "values": {"gap_slope_with_pressure_meV_per_GPa": 135, "gap_slope_with_log_volume_eV": -2.09, "least_direct_gap_slope_with_log_volume_eV": -2.09, "hydrostatic_bulk_modulus_GPa": 15.4}, "ground_state": {"method": "r²SCAN+rVV10", "program": "dft", "energy_above_hull_meV_per_atom": 47, "band_gap_eV": 5.13, "magnetic_order": "none"}, "notes_on_the_results": {"notes": ["With 2% less and more volume (steps of 0.02 in ln V), and the shape and atoms relaxed, the pressure changes by +0.32 and −0.29 GPa, which is a bulk modulus of 15.4 GPa.", "The r²SCAN+rVV10 gap changes by +42 meV when squeezed and by −42 meV when stretched, so dE/d ln V is −2.09 eV and dE/dP is 135.2 meV per GPa.", "The gap stays direct, so the least direct gap has nearly the same slope.", "The remaining notes are on the crystal's structure and ground state.", "The crystal's relaxation began in space group Pm with 8 atoms in the primitive cell, and ended within 0.03 Å of the higher symmetry of space group Pm-3m."]}, "run_times": {"this_property": ["r²SCAN+rVV10 relaxation in a fixed cell, 7 runs (8 atoms, 108 k-points, 1 step): 9 to 17 s each on 16 vCPUs (Intel Xeon), summing to 91 s.", "r²SCAN+rVV10 single point with band energies (8 atoms, 36 k-points, bands at 56 k-points): 16 s on 16 vCPUs (Intel Xeon).", "r²SCAN+rVV10 single point with band energies, 2 runs (8 atoms, 36 k-points, bands at 34 k-points): 30 s each on 4 vCPUs (Intel Xeon).", "Together these used 33 vCPU-minutes."]}}